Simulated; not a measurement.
{"formula": "RhSbS3", "space_group": "Pnma", "property": "refractive index and optical absorption", "method": {"name": "r²SCAN by independent particles, moved to HSE06's gap, without excitons, local fields, phonons or spin–orbit coupling", "program": "dft", "known_error": "In our tests on 54 crystals with direct gaps over 1.2 eV, it missed the refractive index measured below the gap by 3% on average, while Abbe numbers were about a quarter too high, and absorption near the edge was often only half the measured."}, "notes": ["If p, d or f levels of Sb form a band edge, spin–orbit coupling mixes them, which can brighten a weak or forbidden transition, though not one that parity forbids, and can shrink the spread between polarisations.", "The onsets share the error of HSE06's gap. In our tests on 13 compounds of Ru, Rh or Os without moments, to which it gave under 2.3 eV, HSE06's gap was always wider than the measured one, by 0.35 eV on average.", "Coordinates of k are in the reciprocal axes of the conventional cell."], "caution": "The crystal's structure or ground state is in some doubt; see the notes after the results.", "structure": {"cell": {"a": 8.754, "b": 3.666, "c": 12.498}, "sites": [["Rh", "4c", 0.1637, 0.25, 0.048], ["Sb", "4c", 0.0108, 0.25, 0.6697], ["S", "4c", 0.1745, 0.25, 0.4948], ["S", "4c", 0.2989, 0.25, 0.2109], ["S", "4c", 0.4952, 0.25, 0.6014]], "relaxed_in": "r²SCAN", "starting_structure": "a calculated one from the Alexandria database"}, "values": {"refractive_index_at_long_wavelengths": 3.65, "electronic_permittivity": 13.3, "refractive_index_at_589_nm": 5.14, "refractive_index_at_589_nm_by_polarisation": {"along a": 4.73, "along b": 5.18, "along c": 5.51}, "birefringence_at_long_wavelengths": 0.201, "birefringence_at_589_nm": 0.776, "abbe_number": null, "onset_of_direct_absorption_at_1_per_μm_eV": 1.87, "onset_above_band_gap_eV": 0.63, "onset_of_direct_absorption_at_10_per_μm_eV": 2.04, "direct_absorption_at_589_nm_per_μm": 16, "efficiency_of_an_ideal_solar_cell_0.5_μm_thick_by_direct_absorption_percent": 16.1}, "ground_state": {"method": "r²SCAN", "program": "dft", "energy_above_hull_meV_per_atom": 12, "magnetic_order": "none"}, "notes_on_the_results": {"notes": ["Every transition is moved up by 0.60 eV, which makes the least direct gap 1.75 eV, as in HSE06. The band gap in HSE06 is 1.24 eV, and without phonons nothing is absorbed between the two.", "The transition across r²SCAN's least direct gap, at a point near k = (0, 0, 0.33), is weak: its Kane energy 2|p|²/m is 0.59 eV, as a mean over polarisations (0.00 along a, 0.00 along b and 1.8 along c). The first transition at that point whose mean Kane energy is 1 eV or more lies 0.54 eV higher.", "Some polarisation reaches 1 per μm at 1.76 eV, and at 1.96 eV all of them do, a spread of 0.20 eV. By axis, it is first reached at 1.91 eV along a, 1.96 eV along b and 1.76 eV along c.", "Up to 9 eV, the mean ε₂, smoothed by 0.1 eV, has a peak of 17 at 2.8 eV.", "Light of 589 nm lies above the direct gap, so the index there is the real part of a complex one, which we haven't tested and which can change fast with the wavelength. The mean index doesn't rise from 656 nm to 486, where it is 4.66 and 4.47, so it has no Abbe number.", "Sunlight (AM1.5G) offers 38.0 mA/cm² above the band gap of 1.24 eV, of which a film 500 nm thick on a mirror, with no reflection at its front, absorbs 18.9 by direct transitions. With only the radiative loss of a perfect absorber with that gap, a film's efficiency would be 16.1%. With so indirect a gap a real film also absorbs with a phonon's help, as silicon does, and could be far more efficient.", "The remaining notes are on the crystal's structure and ground state.", "Without spin–orbit coupling, a narrow gap in r²SCAN of a compound of Sb, Te, Hg or Tl can be too wide as well as too narrow."]}, "run_times": {"this_property": ["HSE06 single point with band energies (20 atoms, 48 k-points, bands at 7 k-points): 42 s on 32 vCPUs (AMD EPYC).", "HSE06 single point (20 atoms, 48 k-points): 80 s on 32 vCPUs (AMD EPYC).", "r²SCAN single point with independent-particle optics, 2 runs (20 atoms, 84 k-points): 44 s (1 k-point for the optics, 49 empty bands) and 14 min (98 empty bands, k·p interpolation between the k-points) on 4 vCPUs (AMD EPYC).", "Together these used 2.1 vCPU-hours."]}}